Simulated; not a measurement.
{"property": "capture of carriers at a defect's level", "host": "silicon", "formula": "Si", "space_group": "Fd-3m", "defect": "Sn on a site of Si next to an interstitial Si", "symbol": "Sn_Si–Si_i", "level": "(+1/0)", "method": "Every value is calculated by DFT, and not measured, in our plane-wave PAW DFT code. Each is under its method's name: the screened hybrid HSE06; DD-r²SCAN, which is r²SCAN with a share of 1/ε∞ = 0.089 of unscreened exact exchange; the middle-range hybrid HISS; or plain r²SCAN, whose gap is too narrow. The cell has 216 sites, on r²SCAN's lattice, with a shifted 2×2×2 k-mesh and smooth cutoffs centred on 300 eV (HSE06, DD-r²SCAN, HISS and r²SCAN). Each charge's start came from a search of many sites, shapes and spins in r²SCAN and HSE06, on an earlier build. HSE06 relaxed those starts. To find two states that a downhill path joins, one charge's structure is then given the other charge and relaxed. Each method relaxed both states at those spins, and followed each along the line through the minima, with closed shells kept unpolarised. Lower electronic states were searched for at both minima's structures, and not at the other points. The points take a looser SCF tolerance than the default, which moved a test's energy by under 0.2 meV. Where the carrier leaves its orbital on the defect, the difference of the two curves is extended as a straight line. Levels have Kumagai and Oba's correction (Phys. Rev. B 89, 195205), and count from that method's own band edges. Cross-sections follow Alkauskas, Yan and Van de Walle (Phys. Rev. B 90, 075202), on each method's anharmonic curves. All take HSE06's electron–phonon coupling with the bands within 26 meV of the edge, uncorrected for the cell's charge, and a point charge's Sommerfeld factor at HSE06's harmonic mean mass. That analysis is by our own code. There is no spin–orbit coupling, dispersion term, vibrational entropy or narrowing of the gap by vibrations.", "lab_check": {"result": "This kind missed most of the marks that were set before it was compared with measurements. Only its levels passed. The figures are HSE06's, mostly for Si, Ge and GaN, and no gate oxide or silicon nitride was checked.", "levels": "Passed in HSE06 and DD-r²SCAN, and missed in the other two. 55 of 57 were found, and missed by 0.13 eV on average (10% of the gap), and by up to 0.67. DD-r²SCAN's missed by 0.13, HISS's by 0.18 and r²SCAN's by 0.28. Differences within a host missed by 0.14 eV, which is 90% of their mean size, though those over 0.2 eV had the right sign in 93% of pairs. The only three in oxides (Ga₂O₃ and ZnO) were all about 0.4 eV too shallow (34 to 71% of their depth). HSE06's gaps of GaN and AlN are 8% too narrow, and the other hybrids' 5 to 16% too wide. Oxides' gaps may be further off.", "relaxation_energies": "Missed. 20 were too large by 0.17 eV on average (53% of the measured mean), as an offset and not a factor, and the other hybrids' were larger still. In GaN about 0.07 eV of that comes from how the measured ones are defined. Changes within a host were good to 28%, and those over 0.1 eV had the right sign in 96% of pairs. Ten phonon energies were 37% too low, largely as they leave out the ions beyond the cell.", "light": "Missed. All 16 energies were too low, by 0.45 eV on average (17%; DD-r²SCAN's missed by 12% and HISS's by 11%) and by up to 1.3 in ZnO, though changes over 0.2 eV within a host all had the right sign. Ten widths in GaN were within 11% on average, but their order was unreliable.", "cross_sections": "Missed badly. 30 of 44 got a value. The 16 that release under three times their relaxation energy were off by a median factor of 10, and by up to 10⁵. The other 14 were off by a median factor of about 6,000, and by up to 10¹⁰ or more, nearly all too low, as were all 7 at attractive centres.", "barriers": "Missed. The cross-sections' own had a value for only 11, which missed by 0.02 eV on average, or as much as their size. Of the 16 classical barriers on the curves, 8 were under 0.1 eV, and the rest were 0.12 to 2.3 eV. So a high barrier or a small cross-section here doesn't show that the real capture is slow."}, "known_error": "A random sample, of 69 levels of 25 defects, was repeated in HSE06 in a cell about twice as large, at one k-point. In gaps over 2 eV the levels moved by 0.3% of the gap on average, the relaxation energies by 1.5% of their mean and the barriers by 5% of theirs. In narrower gaps those were 1.3%, 7% and 27%, the last mostly in a few cases. Cross-sections typically moved under twofold, but at worst by over 10⁵ (in Ge). By the later, fuller set of those repeats, about one in nine distances between the minima, and one in seven Huang–Rhys factors, moved by 10% or more. Searching 26 crossings in all coordinates changed their barriers by about 20% of their mean, and lowered 5 by over 0.1 eV. In a small cell, VASP's HSE06 repeated 172 sums of the two relaxation energies to 0.3% of their mean in the wider gaps, and to 0.5% in the narrower. In one more it ended in another electronic state, and was 55% higher. A barrier that rests on an extended curve is rough. Searching 61 defects again, with three times the random moves, found a lower state at 7 of their 183 stable charges (4%).", "definitions": "Q is the mass-weighted distance along the straight line from the higher charge's minimum (x = 0) to the lower's (x = 1). A charge's relaxation energy is its energy at the other's structure above its own minimum. Its phonon energy is from the cell's curvature along Q about that minimum, and its Huang–Rhys factor counts the phonons in its relaxation. A barrier on the curves is the least classical energy at which the two states meet, with the carrier at its band's edge. Tunnelling or a crossing off the line can make a real activation energy far lower, and a repulsive centre's field adds to it. Marcus's is (released − λ)²/4λ, for the mean relaxation energy λ, where the two are within twofold. A capture is inverted if it releases more than the final charge's relaxation energy. Light's energies are vertical ones, between the level and that band's edge. They're given where they lie in the gap and both charges keep the carrier on the defect, and don't show that it glows. A width is at half height, for a Gaussian. It takes one vibration along the line for all those in the cell, and so is narrower than they would give wherever soft and stiff ones both take part. A cross-section is for direct capture by many phonons alone, into one final structure, and is the coefficient over √(3kT/m), with the density-of-states mass. It leaves out capture through excited or hydrogen-like states, other vibrations, Auger capture and light, so a real one can be far larger. The carrier is taken to be in its band, though many oxides trap holes by themselves. A host's atom between the sites, with an empty site beside it, has sometimes just swung aside by about 1 Å, with its bonds whole. A small v is a vacancy.", "notes_with_values_in_HSE06_unless_they_name_another_method": ["Some of these results are doubtful; see the notes after them."], "band_gap_eV": {"HSE06": 1.14, "DD-r²SCAN": 1.15, "HISS": 1.42, "r²SCAN": 0.77}, "level_above_valence_band_eV": {"HSE06": 0.69, "DD-r²SCAN": 0.76, "HISS": 0.87, "r²SCAN": 0.58}, "distance_between_the_minima_u½Å": {"HSE06": 8.86, "DD-r²SCAN": 8.88, "HISS": 9.08, "r²SCAN": 8.84}, "longest_move_of_an_atom_Å": {"HSE06": 1.3, "DD-r²SCAN": 1.28, "HISS": 1.29, "r²SCAN": 1.28}, "states": [{"charge": 1, "net_spin_μB": 1, "structure_in_HSE06": "One Si lies between the sites, with 10 Si at 2.42 to 3.07 Å. One Sn lies on a 4-fold site of Si, with 4 Si at 2.53 to 2.55 Å. Those two atoms are 4.50 Å apart.", "relaxation_energy_eV": {"HSE06": 0.55, "DD-r²SCAN": 0.61, "HISS": 0.57, "r²SCAN": 0.61}, "phonon_energy_meV": {"HSE06": 31, "DD-r²SCAN": 32, "HISS": 31, "r²SCAN": 32}, "Huang_Rhys_factor": {"HSE06": 18.0, "DD-r²SCAN": 19.0, "HISS": 18.0, "r²SCAN": 19.0}}, {"charge": 0, "net_spin_μB": 0, "structure_in_HSE06": "One Si lies between the sites, with 6 Si at 2.30 to 2.94 Å. One Si lies between the sites, with 6 Si at 2.32 to 2.97 Å and 1 Sn at 2.92 Å. One Sn lies on a 4-fold site of Si, with 5 Si at 2.54 to 2.92 Å. A 4-fold site of Si is empty, 1.37 Å from the Si, 1.36 Å from the Si and 3.89 Å from the Sn.", "relaxation_energy_eV": {"HSE06": 0.23, "DD-r²SCAN": 0.12, "HISS": 0.28, "r²SCAN": 0.05}, "phonon_energy_meV": {"HSE06": 21, "DD-r²SCAN": 20, "HISS": 21, "r²SCAN": 20}, "Huang_Rhys_factor": {"HSE06": 11.0, "DD-r²SCAN": 6.1, "HISS": 13.0, "r²SCAN": 2.6}}], "electron_capture": {"reaction": "Sn_Si–Si_i(+1) + e⁻ → Sn_Si–Si_i(0)", "centre": "attractive", "energy_released_eV": {"HSE06": 0.45, "DD-r²SCAN": 0.38, "HISS": 0.55, "r²SCAN": 0.19}, "barrier_on_the_curves_eV": {"HSE06": "not found, as the level stops moving", "DD-r²SCAN": "not found, as the level stops moving", "HISS": "not found, as the level stops moving", "r²SCAN": "not found, as the level stops moving"}, "emitted_light_eV": {"HSE06": 0.22, "DD-r²SCAN": 0.26, "HISS": 0.27, "r²SCAN": 0.14}, "absorbed_light_that_frees_the_carrier_eV": {"HSE06": 1.0, "DD-r²SCAN": 1.0, "HISS": 1.12}, "no_cross_section": "The curves give none."}, "hole_capture": {"reaction": "Sn_Si–Si_i(0) + h⁺ → Sn_Si–Si_i(+1)", "centre": "neutral", "energy_released_eV": {"HSE06": 0.69, "DD-r²SCAN": 0.76, "HISS": 0.87, "r²SCAN": 0.58}, "barrier_rests_on_an_extended_curve_in": "HSE06, DD-r²SCAN and HISS", "barrier_on_the_curves_eV": {"HSE06": 0.1, "DD-r²SCAN": 0.13, "HISS": 0.43, "r²SCAN": 0.01}, "emitted_light_eV": {"HSE06": 0.14, "DD-r²SCAN": 0.15, "HISS": 0.3}, "its_width_at_0_K_eV": {"HSE06": 0.08, "DD-r²SCAN": 0.08, "HISS": 0.09}, "absorbed_light_that_frees_the_carrier_eV": {"HSE06": 0.92, "DD-r²SCAN": 0.89, "HISS": 1.15, "r²SCAN": 0.63}, "direct_multiphonon_cross_section_at_300_K_cm²": {"HSE06": 2.2e-15, "DD-r²SCAN": 1e-15, "HISS": 1.1e-18, "r²SCAN": 4.7e-14}, "its_range_among_the_hybrids_in_decades": 3.3, "in_HSE06": {"coupling_eV_per_u½Å": 0.0058, "coupling_taken_at": "Sn_Si–Si_i(+1)", "Sommerfeld_factor_at_300_K": 1.0, "coefficient_at_300_K_cm³_per_s": 3.4e-08, "cross_section_cm²": {"150 K": 9.3e-16, "450 K": 3.6e-15}, "its_activation_energy_near_300_K_eV": 0.03}}, "agreement_between_methods": {"the_level_lies": {"in the gap's upper half": "HSE06, DD-r²SCAN, HISS and r²SCAN"}, "the_electron's_capture_is": {"inverted": "HSE06, DD-r²SCAN, HISS and r²SCAN"}, "the_hole's_capture_is": {"inverted": "HSE06, DD-r²SCAN and HISS", "not inverted": "r²SCAN"}, "range_of_λ_among_the_hybrids_as_percent_of_its_mean": 14}, "atoms_in_HSE06": {"orbital_that_takes_the_carrier": "By Löwdin's projections at x = 0.5 and one k-point, which can make like atoms differ, it has 26% on Si3 (mostly p), 14% on Si1 (mostly p) and 6% on Si7 (mostly p), and 9% on the half of the atoms that is furthest from the defect.", "bonds_and_near_distances_that_change_most_Å_from_+1_to_0": ["Si7–Si3 2.463 → 3.932", "Si3–Sn1 3.910 → 2.922", "Si6–Si1 2.526 → 3.389", "Si1–Si13 3.067 → 2.479", "Si1–Si4 2.424 → 2.994", "Si1–Si2 2.423 → 2.855"], "columns": "atom | place at x = 0, in Å from the defect's middle | move to x = 1, in Å | moments at x = 0 and 1, in μB", "nearest_atoms": ["Sn1 | -1.92 -0.83 -0.83 | -0.03 0.01 -0.03 | 0.03 0.00", "Si1 | 1.92 0.83 0.83 | -0.23 0.45 -0.80 | 0.19 0.00", "Si2 | 3.69 2.00 2.00 | -0.06 -0.03 0.01 | 0.06 0.00", "Si3 | 0.77 2.01 -0.94 | -0.79 -0.77 -0.69 | 0.06 0.00", "Si4 | 0.77 -0.95 2.01 | 0.10 0.11 -0.02 | 0.06 0.00", "Si5 | -0.51 0.67 0.67 | 0.01 -0.08 0.08 | 0.04 0.00", "Si6 | 2.18 0.57 3.33 | 0.03 0.00 -0.02 | 0.04 0.00", "Si7 | 2.18 3.33 0.57 | 0.11 0.07 0.12 | 0.04 0.00", "Si8 | -0.44 -2.28 -2.28 | 0.01 -0.01 0.01 | 0.00 0.00", "Si9 | -3.38 -2.27 0.66 | 0.01 0.00 0.02 | 0.01 0.00", "Si10 | -3.38 0.66 -2.27 | -0.02 0.03 -0.03 | 0.01 0.00", "Si11 | 3.51 -0.78 -0.78 | 0.07 -0.04 0.01 | 0.02 0.00", "Si12 | 4.94 0.57 0.57 | -0.03 0.01 0.03 | 0.02 0.00", "Si13 | 2.17 0.56 -2.21 | 0.09 -0.11 -0.02 | 0.02 0.00"]}, "curves_in_HSE06": {"columns": "x | Q in u½Å | the cell's energy in eV above its own minimum, of Sn_Si–Si_i(+1) | of Sn_Si–Si_i(0). Brackets mark a point that the curve leaves out, as one charge's electrons are changing their state there or before it, and a dash one that wasn't obtained.", "points": ["-0.38 | -3.37 | 2.664 | 2.885", "-0.30 | -2.70 | 1.452 | 1.679", "-0.22 | -1.95 | 0.634 | 0.866", "-0.16 | -1.40 | 0.284 | 0.520", "0.00 | 0.00 | 0.000 | 0.234", "0.10 | 0.89 | 0.064 | 0.285", "0.20 | 1.77 | 0.200 | 0.396", "0.30 | 2.66 | 0.348 | 0.502", "0.40 | 3.54 | 0.457 | 0.545", "0.50 | 4.43 | 0.498 | 0.502", "0.60 | 5.31 | 0.492 | 0.397", "0.70 | 6.20 | 0.472 | 0.264", "0.80 | 7.09 | 0.462 | 0.135", "0.90 | 7.97 | 0.482 | 0.038", "1.00 | 8.86 | 0.550 | 0.000", "1.20 | 10.61 | (0.585) | 0.185", "1.35 | 11.96 | – | 0.614", "1.52 | 13.47 | – | 1.389", "1.71 | 15.16 | – | 2.549"]}, "host_crystal": {"primitive_cell_Å": ["0.0000 2.7221 -2.7221", "-2.7221 -2.7221 0.0000", "0.0000 2.7221 2.7221"], "supercell_matrix": [[-3, -6, -3], [-3, 0, 3], [-3, 0, -3]], "nearest_image_Å": 16.3, "means_over_directions_in_HSE06": {"optical_permittivity": 11.22, "static_permittivity": 11.2}, "masses_of_one_band_and_valley_in_HSE06": {"electron": {"density_of_states": 0.32, "harmonic_mean": 0.26}, "hole": {"density_of_states": 0.57, "harmonic_mean": 0.22}}}, "notes_on_the_results": {"notes_with_values_in_HSE06_unless_they_name_another_method": ["This Sn_Si–Si_i(+1) lies 0.02 eV above the lowest that was found at that charge. The level between the two charges' lowest states is at 0.71 eV from the valence band's edge.", "In Sn_Si–Si_i(+1) the parts have moved apart.", "In the search for starts this pair at 0 lay above its separated parts at every Fermi level, so there it isn't bound, and would last only while they can't move.", "In HSE06, DD-r²SCAN, HISS and r²SCAN the level stops moving along the line before it reaches the conduction band. An excited state, which an extended curve may follow, or other motions could still take it there, so this doesn't show that electrons are captured slowly.", "In HSE06, DD-r²SCAN, HISS and r²SCAN the carrier moves to other atoms on the way to the conduction band, and the curves follow it. Its first orbital might still reach the band.", "In HSE06, DD-r²SCAN, HISS and r²SCAN a curve has a hump between the minima, so the straight line is a poor path, and its barriers, phonon energies and cross-sections may be far off."]}, "run_times": ["HSE06 relaxation and search for lower electronic states in our DFT code, 3 runs (217 atoms): 25 to 53 s each on one H200.", "HSE06 in our DFT code: both charges' relaxations, the points of both curves, and the searches for lower electronic states (217 atoms): 329 s on one H200.", "HSE06 relaxation of the perfect supercell, and band edges in the primitive cell, in our DFT code (216 atoms): 23 s on one H200.", "HSE06 electron–phonon couplings with the band edges in our DFT code (217 atoms): 190 s on one H200.", "DD-r²SCAN in our DFT code: both charges' relaxations, the points of both curves, and the searches for lower electronic states (217 atoms): 445 s on one H200.", "DD-r²SCAN relaxation of the perfect supercell, and band edges in the primitive cell, in our DFT code (216 atoms): 19 s on one H200.", "HISS in our DFT code: both charges' relaxations, the points of both curves, and the searches for lower electronic states (217 atoms): 340 s on one H200.", "HISS relaxation of the perfect supercell, and band edges in the primitive cell, in our DFT code (216 atoms): 29 s on one H100.", "r²SCAN in our DFT code: both charges' relaxations, the points of both curves, and the searches for lower electronic states (217 atoms): 1,706 s on 32 vCPUs (AMD EPYC).", "r²SCAN relaxation of the perfect supercell, and band edges in the primitive cell, in our DFT code (216 atoms): 36 s on 32 vCPUs (AMD EPYC)."]}